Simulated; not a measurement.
{"fragment": "SiF3", "formula": "SiF3", "face": "CoSi(100)", "about": "Part of a network of reactions for the thermal atomic layer deposition of CoSi on itself. The slab was cut from the crystal at rev-vdW-DF2's lattice (a = 4.419 Å), and is 7.5 Å thick, with its lowest 50% of atoms held and Co and Si outermost. In rev-vdW-DF2 it had the lowest surface energy, by only 1 to 3%, of 29 endings of 6 low-index faces that aren't polar, each in its smallest cell, at chemical potentials midway between those of the film's equilibria with its two neighbouring solids. In rev-vdW-DF2's tests of this slab with Cl, CO and an adatom, a finer k-mesh than the energies' moved an energy of adsorption by up to 0.008 eV (0.5%), a wider cell (where the site was the same) by 0.005 eV (0.3%), and more held layers by 0.01 eV (0.7%), where the percentages are of those energies' mean size. The clean slab has no moment in rev-vdW-DF2, but r²SCAN+rVV10 has a magnetic state that is 20 meV an atom lower, which isn't used.", "method": "Plane-wave PAW DFT. rev-vdW-DF2 made the structures and vibrations, from starts that learned potentials proposed, and r²SCAN+rVV10, optB88-vdW and RPBE are single points on those structures. optB88-vdW is close kin to rev-vdW-DF2, so their agreement shows little, and RPBE has no dispersion, so it binds large fragments too weakly. A star marks what is adsorbed. Each fragment is alone in its cell on a clean face, where a film that grows is crowded and rough. Energies are electronic, with no zero-point energy unless they say so. The slab is Co48Si48, with its lowest 48 atoms held, in a cell of 1.17 nm² by 25 Å, with a dipole correction. Its k-mesh is 2×2 shifted for structures and 3×3 for energies, which are extrapolated from a Gaussian smearing of 0.2 eV. Each energy had a search for lower electronic states. rev-vdW-DF2's also tested for a magnet, and the other methods have spin only where it found one. Free molecules and solids were relaxed in rev-vdW-DF2 too, in cells and meshes of their own, and each method has one cutoff for them and the slab. Atoms count as bonded within 1.22 times the sum of their covalent radii plus 0.1 Å, and hollows of different stacking aren't told apart. Wavenumbers are with the slab held still, so by the reduced mass the stretch of a bond to one of its atoms is too low, by up to about half where that atom is much the lighter.", "search": "The learned potential PET-MAD relaxed 112 starts, which were made by docking it at random sites. It then tried 64 changes to the lowest. Another learned potential relaxed 144 more starts. DFT relaxed 5 of the proposed structures.", "known_errors": ["Against 9 binding energies of H, O and small molecules on Ru, Rh and Ir, derived from measurements, the mean absolute error was 0.33 eV (29% of the mean size) in rev-vdW-DF2, 0.49 (43%) in r²SCAN+rVV10, 0.33 (29%) in optB88-vdW and 0.29 (25%) in RPBE. In rev-vdW-DF2, all of them were too strong. RPBE's error is mostly that of NH₃ and two alkanes, which it binds too weakly or not at all. In rev-vdW-DF2, 7 differences between them of over 0.2 eV (0.61 on average) were 25% off, and 100% had the right sign. So rev-vdW-DF2 missed our pass mark (0.2 eV and 25%, with differences under 50% off and 85% right in sign). Trends between faces are barely tested. No measured case had a halogen, a precursor or a large ligand, or was on Mo or a compound.", "A random 75 early fragments were searched again, about three times as hard and from another seed. In rev-vdW-DF2 that found a state over 0.1 eV lower (3% of a mean formation energy) in 6 of them, by at most 0.8 eV. The larger ones among them had had about 50 to 65 starts on PET-MAD, where later ones have 112."], "formation_energy_eV": {"reaction": "3 HF(g) + SiH4(g) → SiF3* + 3.5 H2(g)", "rev-vdW-DF2": -4.89, "r²SCAN+rVV10": -5.24, "optB88-vdW": -5.09, "RPBE": -4.05, "range": "1.19 eV, 25% of their mean size (0.35 eV without RPBE)", "signs": "agree"}, "in_rev-vdW-DF2": {"bonded": "Si to 1 Co", "bonds_to_the_slab_Å": {"Si2–Co(s)": [2.22]}, "own_bonds_Å": {"F1–Si2": 1.61, "Si2–F3": 1.61, "Si2–F4": 1.62}, "bader_charge_e": -0.12, "bader_charges_e": {"F1": -0.86, "Si2": 2.46, "F3": -0.86, "F4": -0.86}, "work_function_eV": {"clean": 4.79, "with_it": 5.68}, "d_band_centre_of_the_bonded_atoms_when_clean_eV": -1.05, "largest_move_of_a_slab_atom_Å": 0.08, "wavenumbers_cm-1": "22 32 41 161 163 172 295 301 426 763 836 850", "structure_Å": "F1 0.00 0.00 2.82; Si2 -1.45 0.35 2.20; F3 -2.48 -0.55 3.05; F4 -1.72 1.85 2.72; Co(s) -1.60 0.10 -0.01"}, "run_times": ["a search for a fragment's poses with the learned potential PET-MAD (100 atoms): 668 s on 16 vCPUs (AMD EPYC).", "relaxations with a learned potential, and not DFT (100 atoms): 25 s on one shared H100.", "rev-vdW-DF2 relaxation of a slab, 6 runs (96 to 100 atoms): 26 to 196 s each on 16 vCPUs (AMD EPYC, Intel Xeon).", "rev-vdW-DF2 single point on a slab, with a search for lower electronic states, 3 runs (96 to 100 atoms): 18 to 1,379 s each on 16 vCPUs (AMD EPYC, Intel Xeon).", "r²SCAN+rVV10 single point on a slab, with a search for lower electronic states, 2 runs (96 to 100 atoms): 158 to 173 s each on 16 vCPUs (AMD EPYC).", "optB88-vdW single point on a slab, with a search for lower electronic states, 2 runs (96 to 100 atoms): 42 to 75 s each on 16 vCPUs (AMD EPYC, Intel Xeon).", "RPBE single point on a slab, with a search for lower electronic states, 2 runs (96 to 100 atoms): 36 to 118 s each on 16 vCPUs (AMD EPYC, Intel Xeon).", "rev-vdW-DF2 force constants of an adsorbate by finite differences in the DFT code (100 atoms): 313 s on 16 vCPUs (AMD EPYC)."]}